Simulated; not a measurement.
{"formula": "ZrRu", "space_group": "Pm-3m", "property": "relaxed structure and ground state", "method": {"name": "RPBE", "program": "dft", "in_general": "The crystal is relaxed with density functional theory in a plane-wave PAW code, using RPBE, a GGA functional, with spin. DFT starts from a learned potential's guess (PET-MAD or PET-OMat) where that lies near the starting structure, and from the starting structure too where the guess goes far. A few collinear magnetic orders are tried wherever a moment survives, and the relaxation keeps the starting symmetry unless such an order lowers it. All this is at 0 K, for perfectly ordered crystals, without zero-point energy, spin–orbit coupling, a Hubbard U or long-range dispersion forces."}, "structure": {"cell": {"a": 3.289}, "sites": [["Zr", "1a", 0, 0, 0], ["Ru", "1b", 0.5, 0.5, 0.5]], "relaxed_in": "RPBE", "starting_structure": "a measured one from the Crystallography Open Database", "before_relaxation": {"space_group": "Pm-3m", "cell": {"a": 3.25}, "sites": [["Zr", "1a", 0, 0, 0], ["Ru", "1b", 0.5, 0.5, 0.5]]}}, "values": {"volume_Å3_per_atom": 17.8, "density_g_per_cm3": 8.97, "formation_energy_eV_per_atom": -0.651, "band_gap_eV": 0.0, "magnetic_order": "none"}, "measured": ["Measured at an unlisted temperature: a = 3.250 Å (Zeitschrift für Metallkunde 54, 455, 1963; COD 1539013). The relaxed volume is 3.6% larger."], "notes_on_the_results": {"notes": ["Relaxed ZrRu: space group Pm-3m, 2 atoms in the primitive cell, 17.80 Å³ per atom, 8.97 g/cm³", "Neighbours: Zr has 8 Ru at 2.85 Å and 6 Zr at 3.29 Å. Ru has 8 Zr at 2.85 Å and 6 Ru at 3.29 Å.", "Formation energy: −0.651 eV per atom, from hcp Zr (space group P6_3/mmc) and hcp Ru (space group P6_3/mmc).", "Magnetism: no moments. No lower state came from starting with parallel spins.", "Band gap (RPBE): none, so it is a metal. Its electrons could fill whole bands, but these overlap the next by at least 1.49 eV. The density of states at the Fermi level, averaged over about 0.1 eV, is 0.28 per eV per atom."]}, "run_times": {"this_calculation": ["RPBE single point, 4 runs (2 atoms): from 2 s (256 k-points, spin-polarised) to 3 s (1,458 k-points, spin-polarised, light settings) on 4 vCPUs (Intel Xeon), summing to 9 s.", "RPBE relaxation, 2 runs (2 atoms): 7 s (2,916 k-points, 5 steps) and 9 s (5,488 k-points, 4 steps) on 4 vCPUs (Intel Xeon).", "RPBE single point with band energies (2 atoms, 1,372 k-points, bands at 204 k-points): 2 s on 4 vCPUs (AMD EPYC).", "Together these used 1.8 vCPU-minutes."]}}